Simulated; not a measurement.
{"formula": "NbPdSi", "space_group": "P2_1/m", "property": "optical response and colour of a metal", "method": {"name": "r²SCAN", "program": "dft", "known_error": "In our tests on 21 metals, its reflectance near 633 nm missed the measured one by 4 percentage points in the median, but by 19 to 28 in copper, TiN and AuAl₂, and in an earlier test by 38 in VN."}, "notes": ["The spectrum is that of independent particles, without local fields or spin–orbit coupling. The free electrons' damping isn't calculated, but taken as 0.1 eV. The transitions between bands are smeared by 0.1 eV, and their lifetimes, which would smooth peaks and dips, are left out.", "A reflectance is a flat surface's at normal incidence, and the colour is that of its mirror reflection in daylight. They and ε are means over polarisations. The film is free-standing and has that mean ε, and the sunlight is AM1.5G. The sphere is far smaller than the wavelength, and a value for a range is a mean over photon energy.", "The lowest plasmon is taken as the first energy at which ε₁ rises through zero with an ε₂ under 2, or under 5 if that zero is sharp. The strongest peak of energy loss can lie far higher. Over 8 eV ε₁ often grazes zero, so the plasmon can be many eV wide, and another zero could have counted. Its energy hasn't been tested against measurement."], "caution": "The crystal's structure or ground state is in some doubt; see the notes after the results.", "values": {"unscreened_plasma_energy_of_free_electrons_eV": 2.04, "least_unscreened_plasma_energy_over_polarisations_eV": 1.81, "polarisation_of_plasmon_and_onset": "in the direction in which the crystal conducts best", "lowest_plasmon_eV": 19.55, "interband_onset_eV": null, "reflectance_percent": {"450 nm": 53, "550 nm": 52, "633 nm": 53, "650 nm": 53}, "permittivity_at_633_nm": {"ε1": 7.0, "ε2": 24}, "interband_ε2": {"0.5 eV": 67, "0.75 eV": 41, "1 eV": 30, "1.25 eV": 24, "1.5 eV": 23, "2 eV": 24, "3 eV": 16, "5 eV": 9.5}, "colour_CIELAB": {"L*": 77, "a*": 1, "b*": -1, "C*": 1}, "sunlight_absorbed_by_an_opaque_piece_percent": 46, "daylight_through_a_10_nm_film_percent": 20, "width_of_hyperbolic_range_eV": 0.0, "absorption_of_a_small_sphere_in_water_um2_per_um3": {"400 to 700 nm": 12, "700 to 1350 nm": 4.7}, "mean_interband_ε2_from_800_to_2500_nm": 34}, "structure": {"cell": {"a": 6.505, "b": 3.753, "c": 11.152, "beta": 89.96}, "sites": [["Nb", "2e", 0.0237, 0.25, 0.2092], ["Nb", "2e", 0.5308, 0.25, 0.1092], ["Nb", "2e", 0.6357, 0.25, 0.4295], ["Pd", "2e", 0.0152, 0.25, 0.5899], ["Pd", "2e", 0.1515, 0.25, 0.9597], ["Pd", "2e", 0.6273, 0.25, 0.703], ["Si", "2e", 0.2316, 0.25, 0.4102], ["Si", "2e", 0.269, 0.25, 0.7488], ["Si", "2e", 0.7653, 0.25, 0.9085]], "relaxed_in": "r²SCAN", "starting_structure": "a calculated one from the Alexandria database"}, "ground_state": {"method": "r²SCAN", "program": "dft", "energy_above_hull_meV_per_atom": 34, "magnetic_order": "none"}, "notes_on_the_results": {"notes": ["The free electrons' plasma energy is 2.04 eV (2.2 along b, 2.1 at 35° from a and 1.8 at 35° from c). The plasmon is given for light polarised in the direction in which the crystal conducts best. That polarisation's ε₁ first rises through zero at 0.63 eV, but with an ε₂ of 50 that is too damped to count as a plasmon. The lowest zero that is sharp, or has little loss, is the plasmon at 19.55 eV.", "For light polarised in the direction in which the crystal conducts best, the ε₂ of the transitions between bands is already over 1 at 0.3 eV, the lowest energy that is looked at, so no onset is given. A clear window, in which it stays under 1 just above the plasmon, is looked for only where the plasmon lies under 5 eV.", "The absorption of a small sphere of it in water has no strong, clear peak between 0.5 and 5 eV, but rises to 47 μm² per μm³ by 5 eV. The sphere's plasmon needs ε₁ near −3.5 and a small ε₂.", "From 3.97 eV to 5.10 eV, ε₁ is negative for one polarisation and positive for another, and that is the widest of several such stretches. But to count as hyperbolic it has to be larger in size than ε₂ in both, and no such range is 0.05 eV wide. Within that stretch it comes nearest at 4.72 eV, where ε is −1.1 + 10i at 43° from a and 1.6 + 9.3i along b.", "The remaining notes are on the crystal's structure and ground state.", "The crystal lies 34 meV per atom above another structure of this formula, one from the Materials Project in space group Pnma."]}, "run_times": {"this_property": ["r²SCAN single point with independent-particle optics (18 atoms, 216 k-points, 108-point k-mesh for the optics, 249 bands, k·p interpolation between the k-points): 1.8 min on 16 vCPUs (Intel Xeon)."]}}